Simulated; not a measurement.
{"formula": "CdGeAsP", "space_group": "Cc", "property": "refractive index and optical absorption", "method": {"name": "r²SCAN by independent particles, moved to HSE06's gap, without excitons, local fields, phonons or spin–orbit coupling", "program": "dft", "known_error": "In our tests on 54 crystals with direct gaps over 1.2 eV, it missed the refractive index measured below the gap by 3% on average, while Abbe numbers were about a quarter too high, and absorption near the edge was often only half the measured."}, "notes": ["The onsets share the error of HSE06's gap. In our tests on 150 semiconductors to which it gave 1 to 4 eV, HSE06 missed the measured gap by 0.3 eV on average, and was up to about 1 eV too narrow in ionic ones."], "caution": "Some of these results are doubtful; see the notes after them.", "structure": {"cell": {"a": 8.302, "b": 8.304, "c": 6.871, "beta": 126.49}, "sites": [["Cd", "4a", 0, 0.1343, 0], ["Ge", "4a", 0.0128, 0.3795, 0.5005], ["As", "4a", 0.1481, 0.1378, 0.7493], ["P", "4a", 0.1182, 0.3931, 0.2513]], "relaxed_in": "r²SCAN", "starting_structure": "a calculated one from the Open Quantum Materials Database"}, "values": {"refractive_index_at_long_wavelengths": 3.38, "electronic_permittivity": 11.4, "refractive_index_at_589_nm": 4.27, "refractive_index_at_589_nm_by_polarisation": {"at 13° from a": 4.2, "along b": 4.23, "at 24° from c": 4.39}, "birefringence_at_long_wavelengths": 0.041, "birefringence_at_589_nm": 0.187, "abbe_number": null, "onset_of_direct_absorption_at_1_per_μm_eV": 1.27, "onset_above_band_gap_eV": 0.24, "onset_of_direct_absorption_at_10_per_μm_eV": 2.16, "direct_absorption_at_589_nm_per_μm": 8.1, "efficiency_of_an_ideal_solar_cell_0.5_μm_thick_by_direct_absorption_percent": 26.8}, "ground_state": {"method": "r²SCAN", "program": "dft", "energy_above_hull_meV_per_atom": 3, "magnetic_order": "none"}, "notes_on_the_results": {"notes": ["Every transition is moved up by 0.38 eV, which makes the least direct gap 1.03 eV, as in HSE06. That is also its band gap.", "The transition across r²SCAN's least direct gap, at Γ, is allowed: its Kane energy 2|p|²/m is 4.50 eV, as a mean over polarisations.", "Some polarisation reaches 1 per μm at 1.08 eV, and at 1.33 eV all of them do, a spread of 0.26 eV. The first polarisation lies nearly perpendicular to the ab plane and the last along b, 90° apart.", "Up to 8 eV, the mean ε₂, smoothed, has peaks of 13 at 2.6 eV and 15 at 4.0 eV.", "Light of 589 nm lies above the direct gap, so the index there is the real part of a complex one, which we haven't tested and which can change fast with the wavelength. The mean index rises by 0.1140 from 656 to 486 nm, for an Abbe number of 28.8, which doesn't count, since the crystal absorbs at or near those wavelengths.", "Sunlight (AM1.5G) offers 46.6 mA/cm² above the band gap of 1.03 eV, of which a film 500 nm thick on a mirror, with no reflection at its front, absorbs 39.5. With only the radiative loss of a perfect absorber with that gap, a film's efficiency would be 26.8%.", "The remaining notes are on the crystal's structure and ground state.", "At its size, the gap in r²SCAN is typically 20 to 40% too narrow, by our tests, and can be under half the real one."]}, "run_times": {"this_property": ["HSE06 single point with band energies (8 atoms, 75 k-points, bands at 3 k-points): 33 s on 16 vCPUs (AMD EPYC).", "r²SCAN single point with independent-particle optics, 2 runs (8 atoms, 180 k-points): 33 s (1 k-point for the optics, 13 empty bands) and 11 min (36 empty bands) on 4 vCPUs (AMD EPYC).", "Together these used 56 vCPU-minutes."]}}